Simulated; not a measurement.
{"material": "amorphous Ge₁₃Se₆₅Te₂₂", "nominal_atomic_percent": {"Ge": 13.0, "Se": 65.0, "Te": 22.0}, "how_its_cells_were_made": "A learned potential (a NEP) cooled 6 melts of about 100 atoms (starting temperature 1200 K) at 0.7 K/ps, under 0.3 GPa, and another, PET-MAD, annealed them. VASP, in r²SCAN+rVV10 without spin, then relaxed each glass's atoms and volume at 0 K. The melts were cooled under a load, which was chosen to bring six trial glasses near their measured densities. So fast a quench leaves more disorder than a real glass has, and the composition may really crystallise or unmix.", "cell": "Number 1 of 6. One cell's values scatter about the glass's.", "atoms_in_the_cell": {"Ge": 13, "Se": 65, "Te": 22}, "structure": {"method": "A learned potential's quench, last relaxed in r²SCAN+rVV10 by our DFT code.", "cubic_cell_side_angstrom": 14.865, "positions_angstrom": {"Ge": [[6.5, 13.34, 6.64], [11.75, 10.69, 1.62], [4.01, 2.36, 2.89], [2.14, 11.25, 11.38], [13.2, 0.67, 4.06], [4.0, 2.0, 5.94], [6.43, 5.24, 2.56], [12.7, 9.05, 4.07], [5.85, 10.59, 4.75], [11.47, 3.21, 4.57], [4.95, 2.18, 11.92], [8.46, 2.33, 12.81], [6.82, 14.35, 13.34]], "Se": [[14.64, 4.93, 14.81], [13.25, 13.88, 5.78], [8.65, 7.94, 11.71], [1.49, 14.73, 12.34], [1.54, 12.59, 13.27], [3.71, 1.11, 0.9], [4.89, 3.52, 13.9], [2.94, 7.49, 9.85], [5.74, 1.57, 4.35], [9.81, 0.55, 8.64], [6.94, 6.52, 4.52], [11.02, 5.22, 3.5], [0.24, 6.47, 7.29], [8.67, 6.79, 8.14], [11.74, 11.22, 3.92], [7.53, 11.34, 7.5], [9.64, 11.36, 0.73], [5.88, 9.64, 6.94], [8.61, 13.89, 11.77], [1.64, 12.39, 9.36], [14.43, 4.03, 2.12], [4.71, 14.71, 12.29], [2.54, 3.55, 13.87], [4.56, 4.15, 6.87], [4.82, 12.73, 5.1], [4.46, 9.27, 3.39], [7.46, 1.27, 14.7], [7.84, 4.64, 8.77], [12.45, 7.69, 10.98], [10.25, 3.66, 6.54], [2.19, 2.15, 4.42], [10.16, 0.76, 12.22], [14.13, 0.26, 11.57], [3.33, 11.15, 8.25], [0.17, 9.21, 4.72], [0.66, 9.36, 11.55], [6.91, 6.59, 0.64], [8.21, 10.59, 4.27], [13.32, 9.46, 8.31], [11.55, 7.67, 5.6], [4.12, 4.7, 2.39], [13.32, 11.78, 0.19], [14.55, 0.22, 2.13], [11.38, 2.17, 8.02], [2.33, 4.64, 11.82], [6.46, 12.31, 14.47], [5.61, 14.71, 8.41], [0.96, 9.18, 13.89], [9.89, 13.81, 6.93], [5.02, 9.71, 13.51], [3.1, 2.77, 10.52], [11.65, 7.49, 13.27], [4.54, 7.46, 13.11], [10.95, 1.16, 3.43], [3.5, 0.26, 7.5], [12.43, 8.39, 1.77], [13.6, 4.15, 10.77], [13.79, 2.79, 5.0], [9.03, 4.49, 13.31], [1.34, 5.54, 5.45], [8.22, 14.45, 5.41], [7.07, 2.36, 10.88], [6.94, 3.64, 6.87], [7.86, 3.36, 2.49], [9.08, 7.04, 1.39]], "Te": [[5.08, 6.28, 9.3], [14.16, 0.57, 9.06], [11.63, 5.58, 9.9], [9.93, 4.34, 1.2], [0.17, 6.31, 3.29], [10.31, 11.55, 9.8], [4.71, 10.66, 11.09], [14.85, 3.29, 8.74], [7.11, 8.28, 9.65], [0.86, 11.39, 3.6], [10.94, 9.51, 7.28], [12.21, 5.09, 13.86], [13.04, 11.61, 9.72], [5.88, 12.95, 2.03], [3.25, 13.69, 1.87], [8.05, 9.74, 1.86], [1.88, 8.62, 7.81], [4.58, 7.29, 5.02], [0.8, 13.14, 5.67], [2.21, 7.03, 14.2], [9.16, 10.39, 12.08], [12.77, 14.22, 0.53]]}}, "density": {"method": "The volume that VASP's r²SCAN+rVV10 gave after the learned potential's quench.", "known_error": "It was about 4% under the measured density in 32 chalcogenide glasses and films.", "g_per_cm3": 4.49}, "thermal_conductivity": {"method": "Calculated by the harmonic theory of Allen and Feldman, in r²SCAN+rVV10 without spin, by our plane-wave PAW DFT code. That relaxed the cell's atoms again at its volume, to 0.003 eV/Å, and found its force constants by perturbation theory, at 300 eV and Γ. They were interpolated to 4×4×4 wavevectors, with the long-ranged forces of the Born charges. A mode's diffusivity sums its couplings to the others by the heat flux, and we gave that sum's delta function a Gaussian's standard deviation of 0.34 meV, which is four spacings of the lower half of the modes. The modes have Bose–Einstein statistics, and the structure is frozen at every temperature. Anharmonicity, the long free paths of sound waves, any electrons' heat and a film's interfaces are left out.", "known_error": "It usually reads low, and it failed its check on changes. For about 35 chalcogenide glasses and films at room temperature, it gave a median of about 0.75 of the measured value, and 0.6 to 1.15 for eight in ten. Most bulk selenides read about 0.7, as did Ge₂Sb₂Te₅, the best-measured film, while one laboratory's films and two Te-rich glasses mostly read high. It followed the changes among bulk Ge–Ga–Se glasses, but among like tellurides it did worse than assuming none. Other temperatures are unchecked, and many such glasses soften or crystallise below 600 K.", "at_300_k_w_per_m_k": 0.114, "along_x_y_and_z_at_300_k_w_per_m_k": [0.103, 0.134, 0.104], "by_temperature_w_per_m_k": {"100 K": 0.106, "150 K": 0.111, "200 K": 0.112, "250 K": 0.113, "300 K": 0.114, "400 K": 0.114, "500 K": 0.114, "600 K": 0.115}}, "dielectric_response": {"method": "Perturbation theory in r²SCAN+rVV10 by our DFT code, on one shifted k-point, with the ions' part from the harmonic modes at Γ. One soft mode can dominate that part in a cell.", "known_error": "These weren't checked against measurements, and defect levels in a quenched cell's gap can inflate them. In 99 chalcogenide cells the electronic constant was a median 6% above that of a method in VASP, and the static one 9%.", "electronic_dielectric_constant": 8.16, "static_dielectric_constant": 12.5, "mean_born_charges_e": {"Ge": 2.42, "Se": -0.72, "Te": 0.71}}, "run_times": ["r²SCAN+rVV10 relaxation, perturbation theory with a field and Allen–Feldman sums in our DFT code (100 atoms): 2,864 s on 16 vCPUs (AMD EPYC)."]}